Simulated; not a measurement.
{"step": "CuI* + SiH3* → Cu* + SiH3I*", "face": "Cu(111)", "about": "Part of a network of reactions for the thermal atomic layer deposition of Cu on itself. The slab was cut from the crystal at rev-vdW-DF2's lattice (a = 3.608 Å), and is 6.2 Å thick, with its lowest 50% of atoms held. In rev-vdW-DF2's tests of this slab with Cl, CO and an adatom, a finer k-mesh than the energies' moved an energy of adsorption by up to 0.02 eV (1.4%), a wider cell (where the site was the same) by 0.03 eV (2.2%), and more held layers by 0.04 eV (3.0%), where the percentages are of those energies' mean size.", "method": "Plane-wave PAW DFT in our DFT code. rev-vdW-DF2 made the structures and vibrations, from starts that learned potentials proposed, and r²SCAN+rVV10, optB88-vdW and RPBE are single points on those structures. optB88-vdW is close kin to rev-vdW-DF2, so their agreement shows little, and RPBE has no dispersion, so it binds large fragments too weakly. A star marks what is adsorbed. Each fragment is alone in its cell on a clean face, where a film that grows is crowded and rough. Energies are electronic, with no zero-point energy unless they say so. The slab is Cu64, with its lowest 32 atoms held, in a cell of 0.90 nm² by 22.5 Å, with a dipole correction. Its k-mesh is 2×2 shifted for structures and 4×4 shifted for energies, which are extrapolated from a Gaussian smearing of 0.2 eV. Each energy had a search for lower electronic states. rev-vdW-DF2's also tested for a magnet, and the other methods have spin only where it found one. Wavenumbers are with the slab held still, so by the reduced mass the stretch of a bond to one of its atoms is too low, by up to about half where that atom is much the lighter. Reactants and products are each at their lowest found, and apart, from runs that aren't among those timed here. For a metal complex that any cycle doses, a whole silane, H2, O2, O3 and N2O, that is only among the forms in which it lands from the gas. Atoms count as bonded within 1.22 times the sum of their covalent radii plus 0.1 Å, and hollows of different stacking aren't told apart.", "search": "The learned potential PET-MAD began 18 scans and 40 guesses with the bonds half made, and refined the lowest, which it also tried at 24 other places. Another learned potential climbed from 32 copies of the lowest tops. DFT tried 1 of the lowest paths, and a lower one may exist. Moves between sites and conformers are taken to be faster than the step. One calculator jumped between all these structures, which is the likely cause of any warning on its trajectory's energy.", "known_errors": ["Against 15 barriers of small molecules on Ru, Rh, Ir and NiAl, derived from measurements (three are those of functionals that match molecular beams, one of them RPBE), the mean absolute error was 0.41 eV (46% of the mean size) in rev-vdW-DF2, 0.50 (55%) in r²SCAN+rVV10, 0.35 (39%) in optB88-vdW and 0.16 (18%) in RPBE. On average rev-vdW-DF2 put the 7 from the gas 0.56 eV (77%) too low, the 5 splittings on the surface 0.29 eV (31%) too low and the 3 recombinations 0.28 eV (22%) too high. In rev-vdW-DF2, 29 differences between them of over 0.2 eV (0.87 on average) were 58% off, and 86% had the right sign. So rev-vdW-DF2 missed our pass mark (0.2 eV and 25%, with differences under 50% off and 85% right in sign). RPBE met it. Trends between faces are barely tested. No measured case had a halogen, a precursor or a large ligand, or was on Mo or a silicide.", "In all 26 whole reactions that were checked against tabulated enthalpies (of metal halides, carbonyls and RuO₄), all four methods put the way from the gaseous precursor to the film too far uphill, by a mean 1.6 to 1.9 eV a molecule (47% to 57% of the mean size). Their spread doesn't show this error, and how it's shared among the steps is unknown.", "A random 162 steps were searched again on PET-MAD alone, about three times as hard and from another seed. In rev-vdW-DF2 its top was over 0.1 eV lower (about 14% of a typical barrier) in 24, and that much higher in 11. Only 10 of the lower ones were converged saddles that lead to the products, and those were at most 0.5 eV lower.", "As a test of the program alone, VASP made r²SCAN+rVV10 single points on the same structures for 1099 steps of smaller fragments without spin. Its barriers differed from our DFT code's by a mean 0.004 eV (0.6% of their mean size), and by at most 0.03."], "outcome": "The top is a saddle that was converged on DFT's forces, with a negative curvature along its mode. DFT relaxations from its two sides gave the structures before and after it. Those could stop at 0.05 eV/Å, so either may be a shelf and no true minimum.", "top_above_the_reactants_eV": {"rev-vdW-DF2": 1.02, "r²SCAN+rVV10": 1.11, "optB88-vdW": 1.08, "RPBE": 1.12, "range": "0.10 eV, 9% of their mean size (0.09 eV without RPBE)"}, "reaction_energy_eV": {"rev-vdW-DF2": 0.99, "r²SCAN+rVV10": 1.08, "optB88-vdW": 1.05, "RPBE": 1.0, "range": "0.09 eV, 9% of their mean size (0.09 eV without RPBE)", "signs": "agree"}, "rates": {"about": "By transition-state theory, at kT/h over the highest in free energy of the top and the two sides, with no tunnelling, diffusion or count of equivalent paths. Where two fragments meet, a constant is per site, and is to be multiplied by both coverages. The adsorbate's atoms vibrate harmonically on a rigid slab, with imaginary modes and those under 50 cm⁻¹ raised to that, which understates the entropy of what is loosely bound.", "°C": [200, 300, 400], "forward": {"rev-vdW-DF2_zero_point_change_to_the_top_eV": -0.02, "rev-vdW-DF2_prefactor_over_the_top_at_300_°C_per_s": "8.7e+11", "log10_rate_constant_per_s": {"rev-vdW-DF2": [1.3, 3.1, 4.4], "r²SCAN+rVV10": [0.4, 2.4, 3.8], "optB88-vdW": [0.7, 2.7, 4.0], "RPBE": [0.2, 2.3, 3.7], "range": [1.1, 0.8, 0.7], "range_without_RPBE": [0.9, 0.7, 0.6]}}, "backward": {"rev-vdW-DF2_zero_point_change_to_the_top_eV": 0.0, "rev-vdW-DF2_prefactor_over_the_top_at_300_°C_per_s": "3.8e+12", "log10_rate_constant_per_s": {"rev-vdW-DF2": [12.2, 12.3, 12.4], "r²SCAN+rVV10": [12.3, 12.4, 12.4], "optB88-vdW": [12.3, 12.4, 12.4], "RPBE": [11.3, 11.6, 11.7], "range": [1.0, 0.8, 0.7], "range_without_RPBE": [0.1, 0.1, 0.0]}}}, "in_rev-vdW-DF2": {"apart": {"CuI*": "Cu to 3 Cu; I to 2 Cu", "SiH3*": "Si to 3 Cu; H to 1 Cu", "Cu*": "Cu to 3 Cu", "SiH3I*": "Si to 2 Cu; H to 1 Cu (×2); I to 1 Cu"}, "along_the_path": {"before": {"eV_against_the_top_on_the_structures_mesh": -1.04, "parting_Cu1–I2_Å": 2.64, "forming_I2–Si3_Å": 4.57, "bonded": "Cu to 3 Cu; I to 3 Cu; Si to 3 Cu; H to 1 Cu"}, "top": {"eV_against_the_top_on_the_structures_mesh": 0.0, "parting_Cu1–I2_Å": 3.79, "forming_I2–Si3_Å": 2.86, "bonded": "Cu to 3 Cu; I to 1 Cu; Si to 3 Cu; H to 1 Cu (×2)"}, "after": {"eV_against_the_top_on_the_structures_mesh": -0.04, "parting_Cu1–I2_Å": 3.96, "forming_I2–Si3_Å": 2.59, "bonded": "Cu to 3 Cu; I to 1 Cu; Si to 2 Cu; H to 1 Cu (×2)"}}, "at_the_top": {"bonds_to_the_slab_Å": {"Cu1–Cu(s)": [2.37, 2.38, 2.42], "I2–Cu(s)": [2.69], "Si3–Cu(s)": [2.32, 2.33, 2.64], "H4–Cu(s)": [1.7], "H5–Cu(s)": [1.69]}, "own_bonds_Å": {"I2–Si3": 2.86, "Si3–H4": 1.63, "Si3–H5": 1.63, "Si3–H6": 1.49}, "bader_charge_e": -0.17, "bader_charges_e": {"Cu1": 0.03, "I2": -0.35, "Si3": 1.78, "H4": -0.51, "H5": -0.51, "H6": -0.61}, "work_function_eV": {"clean": 5.02, "with_it": 4.66}, "d_band_centre_of_the_bonded_atoms_when_clean_eV": -2.44, "largest_move_of_a_slab_atom_Å": 0.1, "wavenumbers_cm-1": "131i 22 39 74 85 90 171 178 251 435 476 566 653 1058 1074 1367 1445 2142", "structure_Å": "Cu1 0.00 0.00 1.86; I2 -0.97 -3.56 2.72; Si3 -3.38 -4.86 1.90; H4 -2.32 -6.08 1.70; H5 -3.83 -3.30 1.71; H6 -4.09 -5.25 3.15; Cu(s) 0.08 -1.42 -0.04; Cu(s) -1.22 0.85 0.00; Cu(s) 1.34 0.78 0.01; Cu(s) -1.16 -3.60 0.04; Cu(s) -5.03 -5.81 0.07; Cu(s) -2.45 -5.88 0.02; Cu(s) -3.80 -3.54 0.03"}}, "run_times": ["a search for a fragment's poses with the learned potential PET-MAD (66 atoms): 137 s on 16 vCPUs (AMD EPYC).", "a search for a step's saddles with the learned potential PET-MAD (70 atoms): 1,066 s on 16 vCPUs (Intel Xeon).", "rev-vdW-DF2 search for a saddle and its ends in our DFT code, with the learned potential PET-MAD choosing the steps (70 atoms): 1,465 s on 16 vCPUs (Intel Xeon).", "rev-vdW-DF2 relaxation of a slab in our DFT code (64 atoms): 33 s on 16 vCPUs (AMD EPYC).", "rev-vdW-DF2 single point on a slab in our DFT code, with a search for lower electronic states, 3 runs (64 to 70 atoms): 61 to 521 s each on 16 vCPUs (AMD EPYC, Intel Xeon).", "r²SCAN+rVV10 single point on a slab in our DFT code, with a search for lower electronic states, 2 runs (64 to 70 atoms): 156 to 346 s each on 16 vCPUs (AMD EPYC, Intel Xeon).", "optB88-vdW single point on a slab in our DFT code, with a search for lower electronic states, 2 runs (64 to 70 atoms): 51 to 109 s each on 16 vCPUs (AMD EPYC, Intel Xeon).", "RPBE single point on a slab in our DFT code, with a search for lower electronic states, 2 runs (64 to 70 atoms): 42 to 88 s each on 16 vCPUs (AMD EPYC, Intel Xeon).", "searches for saddles and their ends with a learned potential, and not DFT (70 atoms): 21 s on one shared H100.", "rev-vdW-DF2 force constants of an adsorbate by finite differences in our DFT code (70 atoms): 420 s on 16 vCPUs (AMD EPYC)."]}